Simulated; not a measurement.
{"what": "the Al 2p, Ti 2p and O 1s XPS lines at a defect", "defect": "Al in place of N", "place": "2.4 Å from the electrode's outer plane at interface 1", "stack": "monoclinic ZrO₂(010) between TiN(001) electrodes", "series": ["XPS lines: The electrode's outermost N site at interface 1, in a stack of monoclinic ZrO₂(010) between TiN(001) electrodes, by what takes it"], "model": "The clean cell has 288 atoms and an area of 108 Å², with sides of 10.7 and 10.8 Å. It repeats the electrode and the oxide with no vacuum, so it's a shorted capacitor with two interfaces, whose outer planes of metal are 21.6 Å apart. The electrode is 5 atomic planes of rock-salt TiN(001). It's strained by +3.3% and −2.3% in the plane, to fit the oxide, which has r²SCAN's lattice. The oxide has its exact formula, with no further oxygen for the electrode. From interface 1 to 2, its planes of 8 cations have 12, 12, 16, 16, 16, 16, 13 and 11 O atoms before, between and after them. The electrode has drawn O outwards, so that the oxide's outer layers are rebuilt and have O vacancies of their own. The learned potential PET-MAD annealed its faces from 2200 K, with springs that kept the electrode whole and the layers from mixing. r²SCAN took the lowest of 3 such stacks, tried 14 local disturbances on it (none of the last round lowered it by over 0.06 eV), and relaxed its atoms and period. It is one model, and a real interface has many structures. This stack's scavenging energies on an inner site of N are for the electrode's middle plane. ", "method": "XPS binding energies by ΔSCF in VASP 6.6.1, with plane waves to 420 eV and PAW potentials, in the meta-GGA r²SCAN, the meta-GGA LAK and the GGA PBEsol, each self-consistent. A binding energy is the total energy with one core electron taken from one atom, less the ground state's, with the atoms held. The valence electrons relax about the hole. The hole is spherical and has no spin, and the other core electrons are frozen, so there are no multiplets, spin–orbit splittings, satellites or widths. The structures were relaxed beforehand in our DFT code's r²SCAN. The runs have the one k-point (¼, ¼, 0), 0.2 eV of Gaussian smearing and no spin. The electron goes to the Fermi level, so the cell stays neutral. The hole's periodic images are removed by this study's own model of a Gaussian charge between grounded plates, with the oxide's calculated optical permittivity. The metal's electrons screen the hole, partly on its own atom, whose gain is counted in the bands within about 1 eV of the Fermi level. Holes are made only in the metal and within about 5.5 Å of it, since in so small a cell a further one and its images can pull the oxide's conduction band down to the Fermi level. The defect has the lowest form that a search found near its site, from starts that were built by rule or proposed by learned potentials. It's named as it was built, and its bonds show what it became. Only a few of the added and near atoms have a hole. Most near ones were picked for a bond to an added atom or for the largest change of their potential in our DFT code, so they aren't typical. The Fermi level sets its charge. Its own images are removed by that model too, with the static permittivity and a charge that is fitted to the far atoms' levels. The PAW files are Al_GW, N, O, Ti_sv and Zr_sv. Where mixing didn't settle, a run went on by direct minimisation, and any error from FEXCP is that first try's.", "known_errors": "Against measurements, this study's HSE06 values (r²SCAN's at metals) were off on average by 0.32 eV (28.4%) in 55 shifts of atoms at interfaces or defects (with the right sign in 50 of the 51 of 0.3 eV or more), 0.33 eV (12.1%) in 16 shifts between layers (with the right sign in 16 of the 16 of 0.3 eV or more) and 0.42 eV (42% of a typical shift of 1 eV) in 38 lines counted from another element's or from a metal's Fermi level. Our marks are 25% with nine right signs in ten for each of the first two groups, and 0.5 eV for the third. By those, the first misses. Without GeO₂'s values, whose miss led us to change Ge's PAW file, the first group was 0.29 eV (26.6%) off, and the first misses. 49 more measured values have no calculated one. A measured peak's assignment to a bonding is itself often inferred, and some were measured on another shell, as Ga's and Ge's 3d. Of the shifts in the first two groups, O's 12 were 0.50 eV (32.1%) off. As a test of the frozen core, HSE06's shifts between gas molecules were set against all-electron ΔSCF in PySCF: Al 2p was, on average over 2 shifts, 0.15 eV (12%) off; Ti 2p was, in one shift, 0.29 eV (7%) too large; O 1s was, on average over 15 shifts, 0.02 eV (1%) off. The oxide's binding energies include this model's interface dipole, and are probably too high: against 18 measurements, such stacks' barriers for electrons in our DFT code's HSE06 were 0.8 eV off on average (25%) with oxidised interfaces and 1.3 eV (42%) with stoichiometric ones, mostly too low. In r²SCAN, in two stacks on Ru, a 4 × 4 mesh of k-points lowered the metal's line by 0.12 to 0.13 eV, which can be most of a metal atom's shift, and six of the oxide's by up to 0.06 eV (6% of a shift of 1 eV). In four stacks, twice the area moved eight of the oxide's lines by −0.07 to +0.12 eV. It raised most those whose hole draws part of an electron into the oxide, as happens where the barrier is low. ", "notes": ["With the defect, Al289 lies 2.4 Å from the site of N116, on which it was put; 22 bonds beyond the defect's own atoms have formed or broken, so the changes include a rearrangement of the stack.", "The electrode has drawn O outwards, so that the oxide's outer layers are rebuilt and have O vacancies of their own. This stack's scavenging energies on an inner site of N are for the electrode's middle plane. ", "No value is given where the hole and its periodic images pull an empty level of the oxide down to the Fermi level, and so draw electrons from the metal, which sudden photoemission need not do. That is so in r²SCAN, LAK and PBEsol for O141 in the clean stack, O258 in the clean stack and O148 in the clean stack.", "With spin, our DFT code's r²SCAN gives some of the clean stack's atoms moments of up to 0.4 μB, which these runs lack."], "conventions": "A shift is positive where the binding energy is higher, and counts from a layer's mean line in the clean stack: Ti 2p from that of the electrode and O 1s from that of the monoclinic ZrO₂(010). A mean line is that of the layer's regular inner atoms, with their mean initial state and the mean screening of up to three of them. In the oxide they are those 3 to 5.5 Å from the metal, which screens them more than it would a thick film, and so unevenly that this zero is uncertain by a few tenths of an eV. A shift's initial-state part is that of the core's Kohn–Sham level in the ground state, and its final-state part is the rest, which comes from how the hole is screened. Each binding energy is calculated as a difference from the same line in a gas, and put on an absolute scale by the measured Al 2p at 79.33 eV in Al(C₅H₇O₂)₃ (as given in Schaaf, Lawrence Berkeley Laboratory preprint LBL-4176, 1975, on an old scale that is probably about 0.2 eV low), Ti 2p₃/₂ at 465.4 eV in TiCl₄ (as given in Kahk, Faraday Discuss., 236, 364, 2022) and O 1s at 539.9 eV in H₂O (as given in Huang, J. Chem. Theory Comput., 20, 7990, 2024). A shift uses no measured value. Bader charges are our DFT code's, in r²SCAN, without the hole. Atoms keep their numbers in the clean stack. A depth counts from the plane that divides two layers, which an interface's own atoms can lie on either side of. Added atoms follow the last. A change is an atom's binding energy with the defect, less its own in the clean stack. Places in Å count from the defect's centre, with z across the layers.", "mean_lines_of_the_clean_stack": [{"line": "Ti 2p", "layer": "electrode", "inner_atoms": 12, "of_which_a_hole_counts_in_the_mean": 1, "shift_eV": "the zero", "Ti 2p₃/₂ binding energy from the Fermi level, eV": {"r²SCAN": 455.12, "LAK": 454.99, "PBEsol": 455.56}, "standard_deviation_of_their_initial_state_shifts_in_PBEsol_eV": 0.02}, {"line": "O 1s", "layer": "monoclinic ZrO₂(010)", "inner_atoms": 25, "of_which_a_hole_counts_in_the_mean": 0, "shift_eV": "the zero", "standard_deviation_of_their_initial_state_shifts_in_PBEsol_eV": 0.17}], "the_same_atoms_in_the_clean_stack": [{"atom": "Ti118", "place": "in the electrode's outer plane at interface 1", "bonds_angstrom": {"N102": 2.03, "N88": 2.053, "N116": 2.066, "O126": 2.103, "N106": 2.22, "N107": 2.221}, "bader_charge": 1.89, "Ti 2p shift, eV": {"r²SCAN": 0.1, "LAK": 0.12, "PBEsol": 0.08}, "parts_of_PBEsol's_shift_eV": {"initial_state": 0.12, "final_state": -0.04}, "Ti 2p₃/₂ binding energy from the Fermi level, eV": {"r²SCAN": 455.23, "LAK": 455.11, "PBEsol": 455.63}}, {"atom": "O126", "place": "2.0 Å into the monoclinic ZrO₂(010) from the electrode's outer plane at interface 1", "bonds_angstrom": {"Zr134": 2.087, "Ti118": 2.103, "Zr130": 2.204, "Zr129": 2.256}, "bader_charge": -1.38, "O 1s binding energy from the Fermi level, eV": {"r²SCAN": 531.27, "LAK": 531.24, "PBEsol": 531.28}, "its_gain_of_electrons_with_the_hole_in_r²SCAN": 0.0}], "with_the_defect": [{"place": "2.4 Å into the monoclinic ZrO₂(010) from the electrode's outer plane at interface 1", "new_bonds_angstrom": {"N4–Zr276": 2.7, "N102–Zr134": 2.19, "O122–Al289": 1.9, "O124–Zr134": 2.15, "O125–Zr134": 2.11, "O126–Al289": 1.89, "Zr129–O140": 2.54, "Zr129–O147": 2.37, "Zr130–O141": 2.29, "O137–Al289": 1.97, "O138–Al289": 1.87, "O141–Zr155": 2.22, "O144–Al289": 1.79, "Zr153–O173": 2.81, "O257–Zr278": 2.49, "O262–Zr278": 2.53, "Zr276–O285": 2.37}, "broken_bonds_angstrom": {"Zr131–O144": 3.32, "Zr133–O146": 3.14, "Zr134–O141": 3.98, "Zr134–O144": 3.66, "Zr134–O148": 3.81, "O141–Zr153": 3.61, "O143–Zr159": 3.1, "O144–Zr160": 3.29, "Zr154–O169": 2.86, "Zr250–O262": 3.05}, "atoms_with_a_hole": [{"atom": "Al289", "which": "added", "place": "2.4 Å into the monoclinic ZrO₂(010) from the electrode's outer plane at interface 1", "bonds_angstrom": {"O144": 1.785, "O138": 1.868, "O126": 1.889, "O122": 1.901, "O137": 1.968}, "bader_charge": 2.53, "Al 2p binding energy from the Fermi level, eV": {"r²SCAN": 75.28, "LAK": 75.37, "PBEsol": 75.13}, "its_gain_of_electrons_with_the_hole_in_r²SCAN": 0.08}, {"atom": "Ti118", "which": "3.3 Å from the defect's centre", "place": "in the electrode's outer plane at interface 1", "bonds_angstrom": {"N106": 2.04, "N88": 2.056, "N107": 2.085, "N102": 2.138, "O126": 2.232}, "bader_charge": 1.56, "Ti 2p shift, eV": {"r²SCAN": -0.28, "LAK": -0.27, "PBEsol": -0.29}, "parts_of_PBEsol's_shift_eV": {"initial_state": -0.28, "final_state": -0.01}, "Ti 2p₃/₂ binding energy from the Fermi level, eV": {"r²SCAN": 454.84, "LAK": 454.73, "PBEsol": 455.27}, "change_eV": {"r²SCAN": -0.38, "LAK": -0.38, "PBEsol": -0.37}, "parts_of_PBEsol's_change_eV": {"initial_state": -0.4, "final_state": 0.03}}, {"atom": "O126", "which": "bonded to the added Al", "place": "2.2 Å into the monoclinic ZrO₂(010) from the electrode's outer plane at interface 1", "bonds_angstrom": {"Al289": 1.889, "Zr134": 2.189, "Ti118": 2.232, "Zr129": 2.291, "Zr130": 2.379}, "bader_charge": -1.56, "O 1s binding energy from the Fermi level, eV": {"r²SCAN": 531.82, "LAK": 531.75, "PBEsol": 531.85}, "its_gain_of_electrons_with_the_hole_in_r²SCAN": -0.02, "change_eV": {"r²SCAN": 0.55, "LAK": 0.51, "PBEsol": 0.57}, "parts_of_PBEsol's_change_eV": {"initial_state": 0.67, "final_state": -0.1}}], "near_atoms_angstrom": {"Al289": [0.0, 0.0, 0.0], "O144": [-0.19, -0.05, 1.77], "O138": [1.79, -0.39, -0.36], "O126": [0.27, 1.86, -0.21], "O122": [-0.18, -1.87, -0.28], "O137": [-1.92, 0.31, -0.28], "Zr131": [-2.2, -1.93, -0.08], "Zr134": [2.45, 1.62, -0.12], "Zr132": [1.86, -2.6, 0.21], "Ti119": [-2.09, 0.41, -2.42], "Zr129": [-1.83, 2.65, 0.27], "Ti118": [0.38, 2.19, -2.42], "Ti114": [2.27, -0.52, -2.42], "Ti115": [-0.21, -2.31, -2.45], "Zr153": [-1.72, 0.19, 2.93], "O149": [2.36, 1.52, 2.02], "O148": [2.56, -1.56, 1.97]}, "PBEsol's initial-state changes of the near atoms' lines, with no hole, eV": {"O144 1s": -0.51, "O138 1s": 0.61, "O126 1s": 0.67, "O122 1s": 0.53, "O137 1s": 0.09, "Zr131 3d": -0.31, "Zr134 3d": -0.6, "Zr132 3d": 0.21, "Ti119 2p": -0.32, "Zr129 3d": 0.27, "Ti118 2p": -0.4, "Ti114 2p": -0.32, "Ti115 2p": -0.31, "Zr153 3d": -0.36, "O149 1s": -0.04, "O148 1s": -0.05}}], "agreement_of_the_functionals_on_the_changes": {"margin": 0.1, "all methods": {"on_each_atom's_sign": {"agree": 2, "disagree": 0}, "on_each_pair's_order": {"agree": 1, "disagree": 0}}, "LAK against r²SCAN": {"on_each_atom's_sign": {"agree": 2, "disagree": 0}, "on_each_pair's_order": {"agree": 1, "disagree": 0}, "mean_difference": -0.02, "mean_absolute_difference_as_percent_of_the_mean_size": 4.3, "mean_absolute_difference_in_changes_between_atoms_as_percent_of_their_mean_size": 4.3}, "PBEsol against r²SCAN": {"on_each_atom's_sign": {"agree": 2, "disagree": 0}, "on_each_pair's_order": {"agree": 1, "disagree": 0}, "mean_difference": 0.015, "mean_absolute_difference_as_percent_of_the_mean_size": 3.2, "mean_absolute_difference_in_changes_between_atoms_as_percent_of_their_mean_size": 1.1}}, "median minutes for one hole on 32 CPUs, with each functional starting from the last one's orbitals": {"PBEsol": 11.7, "r²SCAN": 8.3, "LAK": 7.5}, "run_times": ["single points of the ground state in VASP, in PBEsol, then r²SCAN, then LAK, 2 runs (288 atoms): 1,739 to 5,636 s each on 32 vCPUs (AMD EPYC, Intel Xeon).", "single points with a core hole in VASP, in PBEsol, then r²SCAN, then LAK, 9 runs (288 atoms): 1,224 to 2,536 s each on 32 vCPUs (AMD EPYC, Intel Xeon)."]}